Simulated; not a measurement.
{"film": "amorphous In–Zn oxide (In:Zn = 1:1)", "defect": "an oxygen vacancy", "series": "Oxygen vacancies in amorphous In–Zn oxide (In:Zn = 1:1), from site to site", "method": "Plane-wave PAW DFT in our DFT code, at the one k-point (¼, ¼, ¼) and at the film's own fixed lattice. r²SCAN found the structures, with the middle of a smooth cutoff at 330 eV in the searches and then at 540 eV. HSE06, DD-PBE0 and HISS are single points at those structures, at 510 eV. DD-PBE0 has 1/ε∞ = 0.248 of exact exchange, by the film's calculated ε∞, and HISS is a double range-separated hybrid. An even number of electrons was relaxed without spin, and then tested for a lower magnetic state in r²SCAN, but in the hybrids only at saddles with a narrow gap. \"HSE06, relaxed\" is no single point, but has each structure converged again in HSE06. At each charge DFT relaxed starting structures about the site, and for a full shell that stayed there a learned potential proposed more. The lowest form at the site was taken, which needn't be the lowest in the cell. Where hops were searched, it then settled, step by step, into any lower minimum that it reaches with its electrons kept, either over less than 0.2 eV or, if that minimum is no hop away, by a way no higher than its lowest hop. Values are for the settled form unless they say otherwise. A vacancy lies at that O site of the perfect film which is left over when all O are matched to those by the least movement, so it can move while trapped electrons stay on some of the same metals. An ionised one often settles at another site, and its main level then includes that move. Annealing, which wasn't done, would let an ionised one find lower sites and the glass close up further about it, and so raise its levels. A formation energy has the Fermi level at the conduction edge, counts O from ½O₂ and H from ½H₂ at rest, and has Kumagai and Oba's correction for a charge's images. A level (q/q′) is the Fermi level at which those charges tie. Levels are counted from the same method's conduction edge in the perfect cell, with its atoms at rest, so a negative one is in the gap and a positive one in the band. That edge is at Γ, from a 2×2×2 mesh. Electrons that spread over more than a quarter of the atoms are the band's, and give no value. Atoms' shares and charges, lengths and harmonic wavenumbers are r²SCAN's. A free energy adds the ideal gas and three modes for each atom that comes or goes, and no other change in the film's vibrations or edges. To see whether the glass itself had relaxed, each full shell's form was undone, with any missing O put back in the best of up to 25 holes. A form one hop away wasn't, and may include such a gain. It's the end of one of the lowest few hops, and others may end lower. In, Ga and Zn count as bonded to O within 2.65, 2.35 and 2.5 Å, and to H within 2.45, 2.2 and 2.25. A bond to O is broken or made if it passes that by 0.15 Å on both sides. Coordinates are in Å from the O, the vacant site, the H or the middle of two H.", "film's_making": "The film is modelled by 7 cubic, periodic and stoichiometric cells of 162 atoms, with no surface and no hydrogen of their own. A learned potential cooled each from a melt, at 10 K/ps from 1,900 to 700 K, at no pressure. 5 more of this film's cells were dropped for beginning to crystallise. r²SCAN relaxed the cells to zero pressure, though a cube keeps a shear stress of about 1 GPa, and aged them: it put a vacancy (neutral, and +2) or a proton at each O, or a hydride beside each metal atom, relaxed, undid that and relaxed again, and kept any form that was over 0.04 eV lower with no O–O or metal–metal bond. A wider search can still find lower ones. A sputtered or ALD film isn't made so, and its structure may differ.", "known_errors": "At 34 sites r²SCAN's search was repeated with twice the effort and another seed. Of their 60 forms, 49 kept their energy within 0.05 eV. Seven came out lower, by up to 0.4 eV (about 30% of r²SCAN's gap), and four higher, by up to 0.75. Forms in five compositions were relaxed again in cells eight times as large, in r²SCAN at the lower cutoff and with no new search. Some bare vacancies then gave their electrons to the band, and fell by 0.4 to 1.5 eV (30% of r²SCAN's gap or more), so the small cell can hold forms that a film wouldn't. They were all three neutral ones whose filled level lay within 0.3 eV of the conduction edge, three of 13 from there to 0.7, and seven of nine at +1 within 0.6, but none of 13 deeper forms. With electrons kept at the defect, 39 levels moved by 0.05 eV (root mean square; 4% of that gap), and 81 formation energies by 0.06, but 20 others, in which more than five atoms move over 0.5 Å, by 0.18 (15%). At the same structures, 16 r²SCAN levels differed in VASP by 0.04 eV, and 40 formation energies by 0.07 (root mean squares; 3 and 5% of the gap). From each method's conduction edge, 29 levels lay on average 0.57 eV higher in r²SCAN than in the RPA with G₀W₀'s edge, and 0.40 higher in HSE06 (19 and 14% of G₀W₀'s gap). DD-PBE0's and HISS's differed from the RPA's by 2 and 5% of it (root mean squares), though their gaps are 17% wider. Where the ionised vacancy barely stays at its site, how far it settles depends on the search. ", "lab_check": "We found no measured thermodynamic level or formation energy of this defect in an amorphous film, so those and their trends with composition are unchecked. In crystalline ZnO, each method makes the vacancy deep, with no stable +1 charge, as is observed. Its filled level's depth there was 32% (1.0 eV) less than its absorption peak's energy in HSE06, which misses our bar of 0.8 eV, and 9 to 11% less in DD-PBE0 and HISS. With no bar set, 53 neutral vacancies' filled levels in amorphous InGaZnO₄ were compared with the mean optical depths of states in two sorts of transistor, which were put down to vacancies only by comparison with DFT. On average HSE06's were 17 and 31% too shallow, DD-PBE0's 36 and 13% too deep, and HISS's within 15%. HSE06's gap of amorphous InGaZnO₄ is 21% under measured ones, and DD-PBE0's and HISS's are 8 to 9% over.", "cell": {"atoms": "In36 Zn36 O90", "side_Å": 12.78, "film's_density_g/cm³": 6.32}, "site": "cell 6, site 116 (In2Zn2), an O that was chosen at random, apart from its cell's others", "that_O_in_the_perfect_film": {"its_metals_(and_how_many_O_each_has)": "Zn at 1.98 Å (4 O), In at 2.15 Å (5 O), In at 2.16 Å (5 O), Zn at 2.20 Å (5 O)", "Bader_charge_e": -1.3, "electron's_potential_energy_over_the_mean_at_O_eV": 0.38, "atoms_within_3.5_Å_xyz": "O 0.00 0.00 0.00; Zn 1.71 1.01 0.04; In -2.03 0.59 0.38; In 0.56 -1.96 0.72; Zn -0.23 0.86 -2.01; O -2.09 0.17 -1.66; O 0.87 2.37 1.18; Zn 0.21 1.06 2.60; O 1.86 0.84 -1.95; O 0.57 -1.00 2.60; O -1.03 -2.76 -0.41; O 2.11 -2.06 -0.73; Zn -1.62 -1.75 -1.95; O -1.76 0.98 2.37; O -0.15 -0.98 -2.97; O 3.17 0.14 1.02; O -0.24 2.87 -1.80"}, "cell's_gap_eV": {"r²SCAN": 0.87, "HSE06": 1.94, "DD-PBE0": 2.61, "HISS": 2.83, "HSE06, relaxed": 2.01}, "calculated_static_permittivity_in_the_correction": 14.6, "charges": [{"charge": "+2", "starting_structures": "30", "film's_change": {"furthest_move": "Zn by 1.45 Å", "move_over_0.5_Å": "4 Zn, 6 O and 2 In", "bonds_broken": "1 In–O and 6 Zn–O", "bonds_made": "5 In–O and 8 Zn–O"}, "atoms_within_3.5_Å_xyz": "O -0.04 1.61 0.80; In -1.99 0.69 0.64; Zn 1.76 1.41 -0.04; O -1.85 0.13 -1.35; Zn -0.30 0.94 -2.26; In 0.91 -2.33 1.02; O 1.74 0.86 -1.95; O 0.48 -0.97 2.54; Zn -1.41 -1.80 -1.75; O -0.78 -2.77 -0.19; O 2.07 -1.94 -0.70; Zn 0.03 1.09 2.81; O -0.17 -0.94 -3.01; O 3.08 0.33 0.92; O -3.13 -1.08 0.97; O -2.00 0.87 2.70", "formation_energy_eV": {"r²SCAN": 1.65, "HSE06": 1.89, "DD-PBE0": 2.5, "HISS": 3.14, "HSE06, relaxed": 1.98}, "of_which_the_images'_correction_in_r²SCAN_eV": 0.3}, {"charge": "+1", "starting_structures": "3, of which 3 gave electrons to the conduction band", "no_form": "r²SCAN found none here, and the hybrids weren't tried."}, {"charge": "0", "starting_structures": "44, of which 32 gave electrons to the conduction band", "trapped_electrons": {"of_the_highest_filled_level": "In with 3 O has 17% (and gains 0.62 e), Zn with 3 O has 11% (and gains 0.24 e)", "closest_of_those_metals": "In–Zn at 2.90 Å, against 3.77 in the perfect film"}, "film's_change": {"furthest_move": "In by 0.97 Å", "move_over_0.5_Å": "2 In", "bonds_broken": "1 In–O", "bonds_made": "1 In–O and 2 Zn–O"}, "atoms_within_3.5_Å_xyz": "In -1.26 0.00 0.54; Zn 1.48 0.81 0.05; O -1.89 0.18 -1.47; In 0.93 -2.26 0.96; O 0.75 2.27 1.14; Zn -0.37 1.02 -2.43; O 1.70 0.80 -1.93; O 0.52 -0.98 2.61; O -0.82 -2.73 -0.26; Zn -1.52 -1.79 -1.85; O -1.80 0.84 2.39; O 2.17 -2.12 -0.74; Zn 0.13 1.27 2.86; O -0.18 -1.06 -3.01; O 3.09 0.13 0.97; O -3.10 -1.12 0.84; O -0.26 2.94 -1.86", "trapped_electrons'_Kohn–Sham_level_eV": {"r²SCAN": -0.01, "HSE06": -0.41, "DD-PBE0": -1.02, "HISS": -0.73, "HSE06, relaxed": -0.74}, "formation_energy_eV": {"r²SCAN": 3.31, "HSE06": 3.18, "DD-PBE0": 3.21, "HISS": 3.89, "HSE06, relaxed": 3.13}}], "level_(+2/0)_from_the_conduction_edge_eV": {"r²SCAN": 0.83, "HSE06": 0.65, "DD-PBE0": 0.36, "HISS": 0.38, "HSE06, relaxed": 0.57}, "stable_charge_at_the_conduction_edge,_before_any_hop": {"r²SCAN": "+2", "HSE06": "+2", "DD-PBE0": "+2", "HISS": "+2", "HSE06, relaxed": "+2"}, "those_methods_agree_on_it": true, "notes": ["At charge +2, the film doesn't go back once the defect is undone, but in r²SCAN stays 0.11 eV over where it began.", "At charge 0, in r²SCAN, the highest filled level lies over the conduction edge or within 0.3 eV of it, so in a larger cell the band may take its electrons.", "At charge 0, r²SCAN's search found a way under 0.2 eV high on which it gives electrons to the conduction band."], "note_on_the_runs": "A run of rough relaxations has up to four, with the time of all and the steps of the longest.", "run_times": ["rough r²SCAN relaxations of a search, in our DFT code, 22 runs (161 to 162 atoms): 49 to 362 s each on 8 vCPUs (AMD EPYC).", "relaxations with a learned potential, and not DFT, 2 runs (161 atoms): 6 to 8 s each on one shared H100.", "rough r²SCAN relaxations of a search, in our DFT code, 10 runs (161 to 162 atoms): 57 to 973 s each on 4 vCPUs (AMD EPYC, Intel Xeon).", "r²SCAN relaxation and single point, in our DFT code, 4 runs (161 to 162 atoms): 178 to 365 s each on 8 vCPUs (AMD EPYC, Intel Xeon).", "single points in HSE06, DD-PBE0, HISS, with the search for lower states, in our DFT code (161 atoms): 43 s on one H100.", "HSE06 relaxation and single point, in our DFT code (161 atoms): 21 s on one H100.", "single points in HSE06, DD-PBE0, HISS, with the search for lower states, in our DFT code, 2 runs (161 to 162 atoms): 36 to 38 s each on one H200.", "HSE06 relaxation and single point, in our DFT code, 2 runs (161 to 162 atoms): 18 to 21 s each on one H200.", "the molecule O₂ in each method, in our DFT code (2 atoms): 44 s on one H200.", "r²SCAN force constants by finite differences, in our DFT code (162 atoms): 272 s on 8 vCPUs (AMD EPYC).", "single points in r²SCAN, HSE06, DD-PBE0, HISS, with the search for lower states, in our DFT code (162 atoms): 113 s on one H200.", "single points in HSE06, with the search for lower states, in our DFT code (162 atoms): 34 s on one H200."]}